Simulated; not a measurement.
{"formula": "Ti4HgGaN2", "space_group": "P-6m2", "property": "relaxed structure and formation energy", "method": {"name": "r²SCAN", "program": "our DFT code", "known_error": "On compounds other than oxides and halides in our tests, it missed measured formation enthalpies by 0.06 eV per atom and volumes by 1.6% on average. Its competing phases and elements may have used any of our builds. Put on one zero, their energies agreed within 0.13 meV per atom in nine of ten, but about one magnetic run in fifty ended in another state."}, "notes": ["A learned potential took the relaxation's first steps, and DFT finished it. No distortion of lower symmetry was looked for, except any that an order of spins or orbitals brings, so the crystal may be unstable against one.", "The values with spin–orbit coupling rest on a further run, with no atom moved. All the others leave it out. In our tests on six compounds, our DFT code and VASP differed by 0.01 eV per atom on average in the coupling's effect on the formation energy.", "The hull is built from a list of measured and predicted phases of these elements, in the same method. Most of those were relaxed by a learned potential and then loosely by DFT, which in a few left the potential's cell as it was.", "In our tests the cohesive energies of 22 transition metals missed by 0.4 eV per atom on average, and a compound carries its elements' errors in proportion.", "The states at the Fermi level are averaged over about 0.1 eV.", "A label such as Ti1 counts that element's sites, in the structure's order.", "Our list of phases has no other structure of this formula, so none was compared."], "values": {"formation_energy_eV_per_atom": -1.229, "energy_above_hull_meV_per_atom": 4, "cohesive_energy_eV_per_atom": 5.18, "band_gap_eV": 0.0, "states_at_fermi_level_per_eV_per_atom": 0.45, "unenhanced_sommerfeld_coefficient_mJ_per_K2_per_mol_of_atoms": 1.05, "density_g_per_cm3": 7.53, "volume_Å3_per_atom": 13.51, "magnetic_order": "none", "formation_energy_with_spin_orbit_eV_per_atom": -1.245, "band_gap_with_spin_orbit_eV": 0.0, "states_at_fermi_level_with_spin_orbit_per_eV_per_atom": 0.45, "dimensions_of_bonding": 3, "is_polar": false, "nearest_neighbours_Å": {"Ti–N": 2.07, "Ti–Ga": 2.77, "Ti–Hg": 2.94}, "neighbours": {"Ti1": "3 N at 2.10 Å, 3 Ga at 2.77 Å and 9 Ti (3 at 2.85 and 6 at 3.04 Å)", "Ti2": "3 N at 2.07 Å, 9 Ti (3 at 2.85 and 6 at 3.04 Å) and 3 Hg at 2.94 Å", "Hg": "6 Ti at 2.94 Å and 6 Hg at 3.04 Å [anticuboctahedron]", "Ga": "6 Ti at 2.77 Å and 6 Ga at 3.04 Å [anticuboctahedron]", "N": "6 Ti (3 at 2.07 and 3 at 2.10 Å) [NTi₆ octahedron, angles 86 to 95°]"}, "lowest_mixture_of_other_formulas": [{"formula": "Ti2GaN", "space_group": "P6_3/mmc", "share_of_atoms": 0.5, "formation_energy_eV_per_atom": -1.325, "structure_is_from": "the Materials Project"}, {"formula": "Ti2HgN", "space_group": "P6_3/mmc", "share_of_atoms": 0.5, "formation_energy_eV_per_atom": -1.14, "structure_is_from": "our own calculations"}], "energy_above_that_mixture_meV_per_atom": 4}, "structure": {"cell": {"a": 3.04, "c": 13.502}, "sites": [["Ti", "2g", 0, 0, 0.3409], ["Ti", "2h", "1/3", "2/3", 0.1747], ["Hg", "1a", 0, 0, 0], ["Ga", "1d", "1/3", "2/3", 0.5], ["N", "2i", "2/3", "1/3", 0.256]], "relaxed_in": "r²SCAN", "before_relaxation": {"source": "a calculated one from the Open Quantum Materials Database", "space_group": "P-6m2", "cell": {"a": 3.058, "c": 13.546}, "sites": [["Ti", "2g", 0, 0, 0.3405], ["Ti", "2h", "1/3", "2/3", 0.1752], ["Hg", "1a", 0, 0, 0], ["Ga", "1d", "1/3", "2/3", 0.5], ["N", "2i", "2/3", "1/3", 0.2561]]}}, "notes_on_the_results": {"notes": ["Through its 3 N, each Ti shares edges with 3 Ti, and corners with 9 Ti (Ti–N–Ti 93 to 179°). That count leaves out Hg and Ga.", "The formation energy is relative to ω-Ti (lower in r²SCAN than its usual form), solid Hg, α-Ga and N₂ molecules.", "No lower state came from starting with parallel or opposed spins."]}, "run_times": {"relaxation_and_ground_state": ["The learned potential PET-MAD, first guess at the structure, which DFT may not use (8 atoms): 9 s on 4 vCPUs (Intel Xeon).", "Our DFT code, r²SCAN single point, 9 runs (8 atoms): from 5 s (432 k-points, light settings) to 10 s (432 k-points, spin-polarised, light settings) on 4 vCPUs (AMD EPYC), summing to 70 s.", "Our DFT code, r²SCAN single point, 2 runs (16 atoms, 216 k-points, spin-polarised, light settings): 21 to 41 s each on 16 vCPUs (Intel Xeon).", "Our DFT code, r²SCAN relaxation (8 atoms, 432 k-points, 5 steps): 8 s on 4 vCPUs (AMD EPYC).", "Our DFT code, r²SCAN relaxation (8 atoms, 1,024 k-points, 4 steps): 11 s on 16 vCPUs (Intel Xeon).", "Our DFT code, r²SCAN single point with band energies (8 atoms, 507 k-points, bands at 174 k-points): 11 s on 4 vCPUs (AMD EPYC).", "Our DFT code, r²SCAN single point with density of states (8 atoms, 300 k-points, 2,400-point k-mesh for the density of states): 8 s on 4 vCPUs (AMD EPYC).", "Our DFT code, r²SCAN+SOC single point with density of states (8 atoms, 300 k-points, 2,400-point k-mesh for the density of states): 18 s on 16 vCPUs (Intel Xeon).", "Together these used 31 vCPU-minutes."]}}